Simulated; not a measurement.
{"title": "Diffusion of Y through Ta₂N, by Ta vacancies", "series": ["Guests in Ta₂N, on the Ta site", "Y in conducting nitrides, on a metal's site"], "method": "Plane-wave PAW DFT in our DFT code, in a neutral periodic cell of the ideal crystal, of fixed size, at 0 K, with no zero-point energy or spin–orbit coupling. The learned potential PET-OMat-S 1.0 proposed starting structures, and gives none of the values. r²SCAN relaxed them with quicker settings: a 2×2×2 k-mesh, a smearing of 0.2 eV, coarser grids, larger cores for a host's late metals, and plane waves that fade out around 390 eV. r²SCAN's energies are single points at those structures, on a 6×6×6 mesh (interpolated from a coarser one) with that cutoff at 510 eV and a search for lower electronic and magnetic states, and are extrapolated from a smearing of 0.1 eV to none. PBEsol, RPBE and optB86b-vdW gave single points on the coarse mesh, with spin only where r²SCAN has moments and with those structures stretched to each one's own lattice, and take r²SCAN's correction for the mesh. Tantalum has 13 valence electrons.", "search": "The potential found 30 forms and tried 118 paths between them. r²SCAN then made 20 relaxations, screened the saddles that could matter by single points, and made 12 climbing-image elastic bands, from bent starts. No saddle's vibrations were calculated. The search allows one vacancy, within 5.5 Å of the guest, and at most one host atom on a wrong site, so it leaves out clusters of vacancies. This is diffusion through the perfect lattice, while in a real film grain boundaries are often much faster.", "definitions": "The migration barrier is the highest saddle of the lowest path found on which the guest can travel without end, over the defect's lowest form. The pair has to travel as a whole, so the vacancy must also get round the guest, or leave it and come back. A binding energy is positive where the two attract. The activation energies are the highest saddle over the lone guest on its site, with and without the cost of making the vacancy, and hold at low temperature while few guests are paired. But where a vacancy costs less than the binding energy, most guests on these sites are paired in equilibrium, so the one with equilibrium vacancies counts from the pair, and equals the migration barrier. Clusters aren't allowed for. A guest that prefers another sort of site has to pay that difference too. A removed host atom goes to a reservoir at either of two limits. Each is where the host meets that pure element (body-centred cubic Ta; N₂ gas) or, if that comes first, where the other element's vacancies cost nothing. Each method has its own limits, which are named as in r²SCAN. These are outer bounds, which ignore antisites, the host's other compounds and any that the guest would form. A relaxation volume is by how much the defect would swell the crystal at a fixed shape (which the bulk modulus also assumes), and directions are on the conventional cell's three axes.", "known_errors": "Against measurements, the main method's activation energies with equilibrium vacancies, taken at a pure element's chemical potential or midway between the two and not at these records' narrower limits, were 51% off on average (2.25 eV, and at worst 101% too high, for Mo in MoSi₂) for 10 cases in TiC, ZrC, NbC, NiAl, MoSi₂, TiSi₂, CoSi₂ and TiN, and 9 were too high. That misses our mark for the values. The other functionals erred alike. The cell's size and the search's limits explain a part. The rest, which wasn't tested, is probably that real samples are off stoichiometry, and diffuse by clusters of defects or along boundaries. So diffusion in a real film may be many decades faster. The barrier wasn't checked apart from the other terms. In tests, a final mesh 1.6 times as dense moved 9 barriers by 0.01 eV on average (0.4% of their size, and 0.03 eV at most), and 21 vacancies' formation energies by 0.03 eV on average (1.4% of their size, and 0.13 eV at most). Cells of twice the size moved 14 barriers by 0.09 eV on average (3.0% of their size, and 0.39 eV at most), and 12 vacancies' formation energies by 0.07 eV on average (2.3% of their size, and 0.29 eV at most). VASP in our DFT code's place moved 7 barriers by 0.01 eV on average (0.3% of their size, and 0.02 eV at most), and 4 vacancies' formation energies by 0.01 eV on average (0.3% of their size, and 0.02 eV at most). The search can miss a lower path or form. Of 53 routes that a test searched again, twice as hard and with other potentials, 4 ended with a saddle or a resting form over 0.1 eV lower, and 2 with one that much higher, by up to 23% of the barrier. Binding energies are less sure in proportion. The denser mesh moved 7 of them by 0.03 eV on average (9% of their size, and 0.06 eV at most), and the larger cells moved 10 by 0.04 eV (10%, and 0.14 eV at most).", "host": {"name": "Ta₂N", "structure": "ε-Fe₂N type, a hexagonal metal with half its octahedral holes filled", "space_group": "P-31m (162)", "r²SCAN lattice constants, Å": [5.29, 5.29, 4.931], "r²SCAN bulk modulus, GPa": 298, "supercell": "108 sites, at least 11.67 Å from their images", "formation energy, eV per atom": {"r²SCAN": -1.03, "PBEsol": -1.06, "RPBE": -0.78, "optB86b-vdW": -1.03}, "r²SCAN mean Bader charges, e": {"Ta": 0.93, "N": -1.86}, "r²SCAN chemical potentials, in eV from the pure elements'": {"Ta-rich": {"Ta": 0.0, "N": -3.09}, "N-rich": {"Ta": -1.54, "N": 0.0}}}, "values": {"migration barrier, eV": {"r²SCAN": 3.68, "PBEsol": 3.71, "RPBE": 3.47, "optB86b-vdW": 3.56}, "vacancy's formation energy, eV": {"against pure Ta": {"r²SCAN": 2.55, "PBEsol": 2.77, "RPBE": 2.24, "optB86b-vdW": 2.67}, "Ta-rich": {"r²SCAN": 2.55, "PBEsol": 2.77, "RPBE": 2.24, "optB86b-vdW": 2.67}, "N-rich": {"r²SCAN": 1.0, "PBEsol": 1.18, "RPBE": 1.06, "optB86b-vdW": 1.12}}, "activation energy with equilibrium vacancies, eV": {"Ta-rich": {"r²SCAN": 6.15, "PBEsol": 6.36, "RPBE": 5.64, "optB86b-vdW": 6.15}, "N-rich": {"r²SCAN": 4.61, "PBEsol": 4.78, "RPBE": 4.47, "optB86b-vdW": 4.6}}, "binding energy of the lowest pair, eV": {"r²SCAN": 0.08, "PBEsol": 0.11, "RPBE": 0.07, "optB86b-vdW": 0.08}, "activation energy at a fixed concentration of vacancies, eV": {"r²SCAN": 3.6, "PBEsol": 3.6, "RPBE": 3.41, "optB86b-vdW": 3.48}, "r²SCAN binding energy of a pair 5.26 Å apart, partly with the quicker settings, eV": 0.0, "the path's highest hop that moves the guest": {"in which": "the guest moves 2.83 Å", "its top over the lowest pair, eV": {"r²SCAN": 2.34, "PBEsol": 2.39, "RPBE": 2.24, "optB86b-vdW": 2.31}}, "directions": "That barrier is for travel within the (0 0 1) plane or any equivalent. A vacancy that goes further than 5.5 Å from the guest wasn't tried, and might open more directions at that barrier.", "migration barrier in all three dimensions (an upper bound), eV": {"r²SCAN": 4.27, "PBEsol": 4.25, "RPBE": 4.06, "optB86b-vdW": 4.11}, "agreement": "r²SCAN, PBEsol, RPBE and optB86b-vdW put the migration barrier from 3.47 to 3.71 eV, a spread of 7% of r²SCAN's value."}, "rates": {"about": "Each is log₁₀ of a rate in s⁻¹, as ν exp(−E/kT) with that functional's energy. ν is 3.3 THz, the frequency in a sine-shaped well of the limiting hop's r²SCAN height, length and mass. That leaves out the entropy and the number of equivalent hops, which can add two or more decades, and an error of 0.1 eV is 0.75 decades at 400 °C.", "one pair's passages over the highest saddle": {"100 °C": {"r²SCAN": -37.2, "PBEsol": -37.6, "RPBE": -34.4, "optB86b-vdW": -35.6}, "400 °C": {"r²SCAN": -15.0, "PBEsol": -15.2, "RPBE": -13.5, "optB86b-vdW": -14.2}, "800 °C": {"r²SCAN": -4.8, "PBEsol": -4.9, "RPBE": -3.8, "optB86b-vdW": -4.2}}}, "the lowest form, in r²SCAN": {"form": "The guest is on a site of Ta, 0.03 Å from its centre. Empty site: Ta (5.3 Å from the guest).", "guest's nearest atoms' distances, Å": {"N": [2.27, 2.27, 2.3]}, "guest's Bader charge, e": 1.48, "guest's Bader volume, Å³": 12.7, "guest's moment, μB": 0.0, "relaxation volume, Å³": 2.7, "atoms around the guest (x y z from it, Å)": "N -0.92 -1.60 -1.33; N -0.92 1.60 -1.33; N 1.90 0.00 1.29; Ta 0.94 1.53 2.44; Ta 0.94 -1.53 2.44; Ta -1.77 0.00 2.49; Ta -1.81 0.00 -2.49; Ta -2.69 -1.52 -0.01; Ta -2.69 1.52 -0.01; Ta 0.00 -3.10 -0.07; Ta 0.00 3.11 -0.07; Ta 2.70 -1.56 0.04; Ta 2.70 1.56 0.04; Ta 0.86 -1.57 -2.57; Ta 0.86 1.57 -2.57"}, "the highest saddle, in r²SCAN": {"on a hop in which": "an atom of Ta moves 2.96 Å", "that atom's nearest atoms' distances, Å": {"N": [2.0, 2.43, 2.59], "Ta": [2.59]}, "guest's nearest atoms' distances, Å": {"N": [2.24, 2.28, 2.3]}, "guest's Bader charge, e": 1.5, "guest's Bader volume, Å³": 13.0, "guest's moment, μB": 0.0, "relaxation volume, Å³": 6.3, "atoms around the guest (x y z from it, Å)": "N -0.89 -1.58 -1.33; N -0.85 1.65 -1.32; N 1.94 0.08 1.23; Ta -1.74 0.06 2.46; Ta 1.02 -1.43 2.46; Ta -1.66 0.05 -2.54; Ta 0.20 -3.05 -0.06; Ta -2.58 1.64 -0.01; Ta 1.00 1.61 2.41; Ta 0.96 -1.51 -2.57; Ta 2.79 -1.46 0.00; Ta 0.08 3.16 -0.08; Ta 0.95 1.64 -2.57; Ta 2.75 1.63 -0.02"}, "path": {"about": "Energies here are r²SCAN's with the quicker settings, over form A, which is the lowest with the final ones. These hops can be repeated without end, and each round advances the guest by 2.65 Å along [0 1 0] on average.", "forms": {"A": {"energy, eV": 0.0, "form": "The guest is on a site of Ta, 0.03 Å from its centre. Empty site: Ta (5.3 Å from the guest)."}, "B": {"energy, eV": 0.08, "form": "The guest is on a site of Ta, 0.03 Å from its centre. Empty site: Ta (5.2 Å from the guest)."}, "C": {"energy, eV": 0.16, "form": "The guest is on a site of Ta, 0.12 Å from its centre. Empty site: Ta (2.9 Å from the guest)."}, "D": {"energy, eV": 0.13, "form": "The guest is on a site of Ta, 0.02 Å from its centre. Empty site: Ta (5.3 Å from the guest)."}, "E": {"energy, eV": 0.3, "form": "The guest is on a site of Ta, 0.02 Å from its centre. Empty site: Ta (4.3 Å from the guest)."}, "F": {"energy, eV": 0.02, "form": "The guest is on a site of Ta, 0.13 Å from its centre. Empty site: Ta (2.9 Å from the guest)."}}, "hops": [{"from": "A", "to": "B", "in which": "an atom of Ta moves 2.83 Å", "top, eV": 3.25}, {"from": "B", "to": "C", "in which": "an atom of Ta moves 2.8 Å", "top, eV": 3.32}, {"from": "C", "to": "D", "in which": "an atom of Ta moves 2.96 Å", "top, eV": 3.67}, {"from": "D", "to": "E", "in which": "an atom of Ta moves 2.85 Å", "top, eV": 3.54}, {"from": "E", "to": "F", "in which": "an atom of Ta moves 2.84 Å", "top, eV": 3.55}, {"from": "F", "to": "C", "in which": "the guest moves 2.83 Å", "top, eV": 2.34}, {"from": "C", "to": "B", "in which": "an atom of Ta moves 2.8 Å", "top, eV": 3.32}, {"from": "B", "to": "A", "in which": "an atom of Ta moves 2.83 Å", "top, eV": 3.25}]}, "run_times": ["r²SCAN relaxation of the perfect supercell, in our DFT code (108 atoms): 62 s on 16 vCPUs (AMD EPYC).", "r²SCAN single points at the full cutoff, on the fine mesh with a search for lower electronic states, and on the coarse mesh, in our DFT code, 2 runs (107 to 108 atoms): 356 to 373 s each on 32 vCPUs (AMD EPYC).", "single points in PBEsol, RPBE, optB86b-vdW, in our DFT code, 2 runs (107 to 108 atoms): 112 to 140 s each on 8 vCPUs (AMD EPYC).", "relaxations of a reference crystal or molecule in each functional, in our DFT code, 8 runs (1 to 9 atoms): 5 to 60 s each on 8 vCPUs (AMD EPYC).", "a search for forms and paths with the learned potential PET-OMat-S 1.0, which only proposes structures (107 atoms): 1,286 s on 8 vCPUs (AMD EPYC).", "a stretch of the search for the lowest path, which is many r²SCAN relaxations and elastic bands, in our DFT code (107 atoms): 283 s on one H100.", "r²SCAN single points at the full cutoff, on the fine mesh with a search for lower electronic states, and on the coarse mesh, in our DFT code, 9 runs (107 to 108 atoms): 33 to 40 s each on one H100.", "single points in PBEsol, RPBE, optB86b-vdW, in our DFT code, 2 runs (107 to 108 atoms): 16 to 40 s each on one H100.", "a search for single sites' forms with the learned potential PET-OMat-S 1.0, which only proposes structures, 2 runs (107 to 108 atoms): 74 to 506 s each on 4 vCPUs (AMD EPYC).", "r²SCAN relaxations of one site, in our DFT code, 2 runs (107 to 108 atoms): 109 to 264 s each on 8 vCPUs (AMD EPYC, AMD EPYC 9755)."]}